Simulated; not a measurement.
{"material": "amorphous SiO₂/largely crystalline HfO₂ with an oxide layer of 50% B and 50% Pa, at 3.6×10¹⁴ cations/cm²", "family": "thinner and thicker dipole layers between amorphous silica and largely crystalline hafnia", "design": {"dopant": "Pa", "codopant": "B", "share": 50, "cations": 4}, "added_cations_1e14_per_cm2": {"B": 1.81, "Pa": 1.81}, "method": "Learned potentials made this structure. NEP89 quenched the two films, and PET-MAD relaxed them, and then, with every mass set to 25 u, melted the middle of the stack at 5000 K, held it at 3200 K for 4.5 ps, cooled it to 1400 K in 9 ps and then to 100 K, and relaxed it. r²SCAN at 500 eV (PAW, Γ point, dipole correction) then relaxed it for up to 12 steps, towards 0.12 eV/Å. Atoms tagged 0 stayed where the potentials put them, and those tagged 2 moved as one body. The undoped stacks' and crystalline oxides' values were calculated beforehand in the DFT code, with the same PAW files. A threshold shift is the vacuum step of a blank, which is the same stack with a layer of HfO₂, less this stack's. The blank's layer has as many cations as this one. What HSE06 adds to the blank is taken from a blank with eight. No cell was tested for whether bonds still join the silica to the hafnia.", "check_against_measurements": "At this dose the method failed its check. With La, Al and Y, mean shifts from the blank were 0.165 V off, where predicting no shift gives 0.166, though the three came out in the measured order. From the stack with no layer, which wasn't the check's zero, they were 0.05 V off. The measured values were interpolated or scaled from other doses, and the other elements and quantities are unchecked at this one. No measured shift was compared for B. No measured shift was compared for Pa.", "limits": "There is no silicon channel, gate metal or fixed charge, and the layer was put at the interface by hand. The potentials have no explicit long-range electrostatics. PET-MAD's energies favour large dipoles more than r²SCAN's do, so it probably exaggerates differences between layers. The slab's free faces can set its gap. The melt's height is fixed by an assumed volume for each oxide, which the added thickness mostly repeats.", "note": "This is one small glass. Its step scatters from glass to glass by 0.6 to 1.2 V, depending on the layer, so only the mean of many is a prediction. A state's shares are as the DFT code divides it among the atoms, and another division would give other shares.", "zero_of_the_shifts": "The blank only adds HfO₂ to HfO₂, which should shift nothing, yet its vacuum step lies 0.21 ± 0.05 V from that of the stack with no layer, for an unknown cause. So the zero of these shifts is unsure by about that much, and those from the blank were mostly more negative than the measured ones.", "threshold_shift_of_all_cells_V": {"mean": -0.231, "standard_error": 0.065, "cells": 126, "mean_from_the_stack_with_no_layer": -0.014}, "r2SCAN": {"vacuum_step_hafnia_less_silica_eV": -1.395, "slab_gap_eV": 3.166, "highest_filled_state_shares": {"Si": 0.0, "O": 0.95, "Hf": 0.04, "B": 0.0, "Pa": 0.0}, "lowest_empty_state_shares": {"Si": 0.0, "O": 0.1, "Hf": 0.02, "B": 0.0, "Pa": 0.88}, "threshold_shift_V": -0.006, "largest_force_left_eV_per_angstrom": 0.093, "dopants": {"B": {"effective_coordination_number": 3.47, "oxygen_bond_angstrom": 1.426, "share_of_its_oxygens_on_Si": 0.71, "share_of_its_oxygens_on_Hf": 0.29}, "Pa": {"effective_coordination_number": 5.07, "oxygen_bond_angstrom": 2.155, "share_of_its_oxygens_on_Si": 0.36, "share_of_its_oxygens_on_Hf": 0.64}}, "Si_O_Si_bridges": 40, "oxygens_on_one_Si": 16, "O_O_bonds": 0}, "structure_from_the_learned_potentials": {"cell_angstrom": [10.5, 10.5, 28.0], "elements": "Si O O Si Si Si Si O O Si Si O Si O O O O O O Si O O Si O O O O Si O Si O Si O O O O O O Si O O O Si O Si O Si Si O Si O Si Si O O Si O O O O O O O Si O Si O O O O O O O O O Hf Hf Hf O O O Hf O Hf O Hf O Hf Hf Hf O O O Hf O O Hf Hf O O Hf Hf O O O Hf O O Hf O O Hf O O O O O Hf Hf O O Hf O O Hf O O Hf Hf O O O O O O O O O O O Hf O O O B O O O O Pa O O Pa B O O", "tags": "000110000011010101110110011001011111011101001111100011011110010010101010121212222212222122112112112121211122111211212122112212222111211211211122111111111111", "positions_angstrom": [[0.76, 0.581, 5.952], [4.452, 4.374, 8.117], [8.65, 3.185, 6.841], [2.209, 1.746, 13.334], [9.954, 4.287, 10.642], [4.683, 7.5, 6.651], [5.706, 1.906, 6.044], [0.191, 9.733, 6.658], [2.17, 0.05, 5.299], [8.631, 1.666, 6.251], [6.318, 7.44, 10.936], [5.01, 6.638, 11.551], [9.533, 9.768, 7.801], [7.414, 3.415, 16.82], [4.379, 6.017, 6.038], [1.001, 4.082, 11.176], [1.183, 1.844, 6.877], [1.426, 9.351, 11.303], [9.17, 3.011, 11.257], [4.098, 0.171, 15.429], [5.341, 3.475, 5.779], [5.878, 10.363, 9.343], [3.936, 1.946, 10.97], [3.704, 10.429, 7.554], [3.813, 7.754, 8.007], [3.208, 0.45, 16.804], [9.508, 5.645, 11.366], [9.352, 4.511, 7.444], [2.787, 3.875, 6.141], [1.634, 4.553, 12.631], [4.206, 8.718, 5.66], [8.375, 2.429, 15.943], [10.222, 9.943, 9.262], [5.317, 1.252, 11.512], [7.248, 9.257, 15.77], [5.964, 10.267, 17.451], [7.197, 1.58, 5.501], [6.033, 8.994, 11.359], [3.292, 4.262, 9.273], [7.456, 6.989, 11.96], [8.646, 0.603, 7.494], [2.826, 5.798, 9.501], [1.56, 3.396, 7.088], [2.054, 3.38, 8.633], [2.79, 7.381, 9.194], [2.428, 3.36, 13.424], [9.043, 7.037, 12.022], [3.83, 6.793, 12.687], [9.619, 5.286, 16.548], [7.62, 7.162, 7.8], [9.89, 1.242, 5.258], [4.726, 0.668, 8.584], [6.275, 0.031, 10.915], [7.76, 0.509, 11.255], [8.622, 8.436, 7.797], [0.381, 8.787, 10.177], [6.906, 7.107, 9.382], [3.89, 3.556, 10.633], [3.135, 0.844, 14.321], [9.582, 4.357, 9.04], [0.354, 4.46, 6.809], [0.451, 5.011, 13.627], [4.675, 0.869, 5.324], [4.265, 4.461, 6.493], [10.383, 10.342, 16.679], [3.661, 10.243, 5.929], [1.192, 7.774, 9.159], [8.454, 5.859, 7.215], [9.365, 7.35, 13.59], [5.608, 1.663, 7.661], [2.725, 1.401, 11.851], [6.298, 7.531, 6.913], [4.622, 3.506, 17.004], [6.59, 1.512, 22.739], [7.434, 8.258, 18.53], [5.152, 1.511, 21.214], [9.619, 9.191, 15.24], [10.408, 5.007, 21.209], [6.264, 10.26, 20.927], [9.035, 5.006, 22.678], [3.739, 6.767, 20.734], [10.402, 1.511, 21.211], [7.556, 4.968, 18.8], [5.15, 8.513, 21.219], [3.737, 10.264, 20.731], [7.738, 10.26, 22.312], [8.997, 3.251, 20.726], [2.825, 7.536, 15.624], [7.74, 6.759, 22.312], [7.741, 3.256, 22.31], [1.929, 2.959, 17.072], [3.136, 8.323, 12.655], [3.779, 8.516, 22.691], [10.402, 6.306, 15.001], [4.883, 5.003, 19.105], [8.99, 6.761, 20.727], [1.102, 1.223, 17.532], [4.134, 10.499, 18.591], [1.338, 8.512, 22.739], [2.352, 5.01, 18.651], [2.488, 6.761, 22.316], [6.002, 4.863, 17.39], [6.273, 3.26, 20.918], [9.774, 2.641, 16.894], [7.753, 1.451, 18.908], [3.539, 3.185, 18.573], [1.024, 3.259, 20.919], [6.596, 5.007, 22.739], [8.635, 3.258, 18.663], [4.262, 9.031, 15.595], [8.516, 2.654, 14.377], [2.489, 3.259, 22.313], [8.93, 10.224, 13.689], [3.647, 1.316, 9.533], [1.017, 6.761, 20.926], [4.059, 6.614, 14.262], [1.015, 10.262, 20.925], [8.729, 6.656, 18.173], [2.485, 10.262, 22.315], [9.031, 8.511, 22.682], [4.589, 6.568, 16.971], [6.005, 8.184, 17.019], [3.78, 1.512, 22.688], [3.746, 3.258, 20.73], [3.476, 6.73, 18.67], [6.265, 6.762, 20.928], [1.344, 5.008, 22.739], [10.402, 8.512, 21.211], [5.157, 5.008, 21.215], [10.137, 4.876, 18.996], [4.762, 8.488, 18.965], [9.915, 8.554, 19.028], [8.987, 10.262, 20.725], [10.302, 1.45, 19.064], [7.862, 0.908, 16.268], [6.591, 8.51, 22.742], [0.991, 8.156, 14.93], [5.631, 0.685, 15.27], [1.338, 1.514, 22.74], [4.983, 1.668, 19.134], [0.853, 4.588, 17.348], [2.421, 7.952, 17.59], [3.784, 5.01, 22.684], [9.031, 1.506, 22.684], [2.643, 8.739, 11.463], [3.352, 8.371, 10.348], [9.676, 8.153, 11.029], [0.646, 1.404, 13.461], [2.639, 5.766, 12.275], [9.119, 1.426, 12.637], [7.118, 6.492, 16.792], [1.67, 5.818, 15.997], [8.628, 10.153, 18.52], [6.648, 0.103, 16.102], [9.402, 7.693, 16.485], [2.488, 1.292, 18.964]]}, "structure_after_r2SCAN": {"cell_angstrom": [10.5, 10.5, 28.0], "elements": "Si O O Si Si Si Si O O Si Si O Si O O O O O O Si O O Si O O O O Si O Si O Si O O O O O O Si O O O Si O Si O Si Si O Si O Si Si O O Si O O O O O O O Si O Si O O O O O O O O O Hf Hf Hf O O O Hf O Hf O Hf O Hf Hf Hf O O O Hf O O Hf Hf O O Hf Hf O O O Hf O O Hf O O Hf O O O O O Hf Hf O O Hf O O Hf O O Hf Hf O O O O O O O O O O O Hf O O O B O O O O Pa O O Pa B O O", "tags": "000110000011010101110110011001011111011101001111100011011110010010101010121212222212222122112112112121211122111211212122112212222111211211211122111111111111", "positions_angstrom": [[0.76, 0.581, 5.952], [4.452, 4.374, 8.117], [8.65, 3.185, 6.841], [2.298, 1.653, 13.318], [9.994, 4.265, 10.626], [4.683, 7.5, 6.651], [5.706, 1.906, 6.044], [0.191, 9.733, 6.658], [2.17, 0.05, 5.299], [8.631, 1.666, 6.251], [6.39, 7.399, 10.925], [5.063, 6.583, 11.458], [9.533, 9.768, 7.801], [7.679, 3.334, 16.685], [4.379, 6.017, 6.038], [1.033, 3.978, 11.158], [1.183, 1.844, 6.877], [1.408, 9.236, 11.345], [9.164, 3.02, 11.255], [4.338, 0.078, 15.267], [5.341, 3.475, 5.779], [5.852, 10.338, 9.353], [3.918, 1.918, 10.952], [3.704, 10.429, 7.554], [3.813, 7.754, 8.007], [3.46, 0.337, 16.652], [9.648, 5.662, 11.327], [9.352, 4.511, 7.444], [2.787, 3.875, 6.141], [1.692, 4.461, 12.6], [4.206, 8.718, 5.66], [8.62, 2.326, 15.826], [10.262, 9.947, 9.251], [5.266, 1.179, 11.518], [7.483, 9.176, 15.597], [6.204, 10.169, 17.288], [7.197, 1.58, 5.501], [6.125, 8.953, 11.363], [3.298, 4.248, 9.274], [7.518, 6.909, 11.96], [8.646, 0.603, 7.494], [2.828, 5.784, 9.507], [1.56, 3.396, 7.088], [2.054, 3.38, 8.633], [2.798, 7.362, 9.186], [2.493, 3.273, 13.401], [9.108, 7.024, 11.979], [3.909, 6.689, 12.615], [9.874, 5.264, 16.512], [7.62, 7.162, 7.8], [9.89, 1.242, 5.258], [4.726, 0.668, 8.584], [6.277, 0.003, 10.916], [7.75, 0.549, 11.232], [8.622, 8.436, 7.797], [0.39, 8.755, 10.15], [6.955, 7.08, 9.375], [3.895, 3.534, 10.634], [3.36, 0.777, 14.184], [9.582, 4.357, 9.04], [0.354, 4.46, 6.809], [0.5, 4.913, 13.584], [4.675, 0.869, 5.324], [4.265, 4.461, 6.493], [10.589, 10.26, 16.547], [3.661, 10.243, 5.929], [1.198, 7.75, 9.137], [8.454, 5.859, 7.215], [9.537, 7.353, 13.514], [5.608, 1.663, 7.661], [2.669, 1.357, 11.776], [6.298, 7.531, 6.913], [4.889, 3.414, 16.851], [6.896, 1.375, 22.588], [7.705, 8.21, 18.371], [5.458, 1.374, 21.062], [9.829, 9.147, 15.058], [10.714, 4.87, 21.058], [6.571, 10.123, 20.776], [9.341, 4.868, 22.526], [4.045, 6.63, 20.583], [10.708, 1.374, 21.059], [7.84, 4.889, 18.668], [5.456, 8.375, 21.068], [4.043, 10.127, 20.58], [8.044, 10.122, 22.16], [9.303, 3.114, 20.575], [3.041, 7.466, 15.496], [8.046, 6.622, 22.161], [8.047, 3.119, 22.158], [2.193, 2.846, 16.956], [3.181, 8.21, 12.647], [4.085, 8.379, 22.54], [10.595, 6.279, 14.94], [5.17, 4.879, 18.957], [9.297, 6.624, 20.576], [1.406, 1.088, 17.364], [4.407, 10.379, 18.446], [1.644, 8.374, 22.587], [2.638, 4.909, 18.487], [2.794, 6.624, 22.165], [6.274, 4.778, 17.242], [6.58, 3.122, 20.767], [10.032, 2.556, 16.735], [8.058, 1.367, 18.8], [3.827, 3.07, 18.42], [1.33, 3.122, 20.767], [6.902, 4.87, 22.588], [8.907, 3.188, 18.53], [4.492, 8.938, 15.413], [8.702, 2.54, 14.25], [2.796, 3.122, 22.162], [9.036, 10.178, 13.518], [3.636, 1.332, 9.5], [1.323, 6.624, 20.774], [4.242, 6.481, 14.159], [1.321, 10.125, 20.774], [9.007, 6.612, 18.057], [2.792, 10.125, 22.164], [9.337, 8.374, 22.531], [4.848, 6.466, 16.82], [6.276, 8.086, 16.858], [4.087, 1.374, 22.537], [4.052, 3.12, 20.579], [3.766, 6.623, 18.525], [6.572, 6.625, 20.777], [1.65, 4.871, 22.588], [10.708, 8.375, 21.06], [5.463, 4.871, 21.064], [10.45, 4.706, 18.882], [5.041, 8.362, 18.81], [10.191, 8.404, 18.876], [9.293, 10.125, 20.574], [10.6, 1.248, 18.896], [8.101, 0.812, 16.162], [6.897, 8.373, 22.59], [1.203, 8.104, 14.821], [5.868, 0.597, 15.116], [1.644, 1.377, 22.589], [5.26, 1.542, 18.976], [1.14, 4.488, 17.215], [2.673, 7.844, 17.472], [4.09, 4.873, 22.532], [9.337, 1.369, 22.533], [2.647, 8.652, 11.478], [3.35, 8.344, 10.346], [9.626, 8.158, 10.941], [0.769, 1.241, 13.557], [2.693, 5.675, 12.241], [9.271, 1.357, 12.512], [7.382, 6.408, 16.661], [1.884, 5.746, 15.839], [8.929, 10.075, 18.367], [6.883, 0.006, 15.957], [9.598, 7.684, 16.335], [2.765, 1.155, 18.82]]}, "run_times": ["melt and quench of 2 cells with the learned potential PET-MAD, 64 runs (156 atoms): 2,902 to 4,770 s each on 4 vCPUs (AMD EPYC).", "r²SCAN relaxation, 127 runs (156 atoms): 248 to 3,036 s each on 16 vCPUs (AMD EPYC, Intel Xeon).", "HSE06 single point, 4 runs (156 atoms): 382 to 562 s each on 16 vCPUs (AMD EPYC)."]}